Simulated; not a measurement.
{"formula": "SbAs3Se6", "space_group": "P2_1/m", "property": "self-trapping of a carrier as a small polaron", "of": {"carrier": "hole"}, "method": {"name": "r²SCAN+rVV10 supercell at one k-point, searched from several distortions in PBEsol, with the carrier's self-interaction avoided by taking its energy from an orbital of the distorted, neutral cell and its forces from a run with a twentieth of it", "program": "VASP 6.6.1, with our DFT code for the permittivities", "known_error": "In 34 cases in oxides and halides, of which only three were free holes, it agreed with measurement on whether a carrier traps itself."}, "notes": ["Only a few of the crystal's bonds and sites were distorted, so a trap elsewhere isn't ruled out.", "The values leave out spin–orbit coupling.", "The remaining notes are on the crystal's structure and ground state.", "Without spin–orbit coupling, a narrow gap in r²SCAN+rVV10 of a compound of Sb, Te, Hg or Tl can be too wide as well as too narrow."], "structure": {"cell": {"a": 11.642, "b": 3.809, "c": 12.126, "beta": 107.32}, "sites": [["Sb", "2e", 0.1679, 0.25, 0.4781], ["As", "2e", 0.3645, 0.25, 0.947], ["As", "2e", 0.5882, 0.25, 0.6299], ["As", "2e", 0.9143, 0.25, 0.1488], ["Se", "2e", 0.14, 0.25, 0.9928], ["Se", "2e", 0.2532, 0.25, 0.2959], ["Se", "2e", 0.5602, 0.25, 0.8944], ["Se", "2e", 0.6041, 0.25, 0.437], ["Se", "2e", 0.7385, 0.25, 0.2149], ["Se", "2e", 0.984, 0.25, 0.6312]], "relaxed_in": "r²SCAN+rVV10", "starting_structure": "a calculated one from the Alexandria database"}, "values": {"trapping_energy_eV": 0.0}, "ground_state": {"method": "r²SCAN+rVV10", "program": "our DFT code", "energy_above_hull_meV_per_atom": 27, "magnetic_order": "none"}, "notes_on_the_results": {"notes": ["The supercell has 60 atoms, and its images lie 11.4 Å apart. In that cell, at one mean-value k-point, away from Γ, VASP relaxed seven starting distortions with PBEsol, in which none bound the hole, and then the likeliest of them with r²SCAN+rVV10. In r²SCAN+rVV10, at that k-point, the undistorted cell's highest filled orbital is 78% on Se and 19% on As, counting only what lies within spheres about the atoms.", "No self-trapped hole was found. From the likeliest starting structure it spread too far to count as localised in both functionals, even when the forces that it exerts on the atoms were artificially increased. So the trapping energy is given as 0. A large polaron, wider than the cell, isn't ruled out.", "A starting distortion around a single atom was calculated for Se, Sb and As. A lower state may have been missed, since the starting structures covered three of the six sites of Se."]}, "run_times": {"this_property": ["Our DFT code, r²SCAN single point (20 atoms, 18 k-points): 13 s on 4 vCPUs (AMD EPYC).", "Our DFT code, r²SCAN single point (20 atoms, 72 k-points): 13 s on 16 vCPUs (AMD EPYC).", "Our DFT code, r²SCAN single point with band energies, 3 runs (20 atoms, 48 k-points): from 11 s (bands at 24 k-points) to 31 s (bands at 92 k-points) on 16 vCPUs (AMD EPYC), summing to 55 s.", "Our DFT code, r²SCAN DFPT Γ-point phonons, permittivity and Born charges with their ground state (20 atoms, 72 k-points, further k-points of its own for the field's response): 9.3 min on 16 vCPUs (AMD EPYC).", "Our DFT code, r²SCAN DFPT Γ-point phonons with their ground state (20 atoms, 320 k-points): 11 min on 16 vCPUs (AMD EPYC).", "pydefect, finite-size charge corrections: 3 s on 4 vCPUs (AMD EPYC)."]}}